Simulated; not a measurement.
{"series": "Core levels after a step on hydroxylated rutile SnO₂(110), with 4.7 terminal OH and 4.7 bridging OH per nm²: first MMe₃ binds at O–H and loses Me as CH₄; and in this step the grafted group loses Me as CH₄ to another O–H", "what_changes": "the central atom M", "about": "These values are gathered from the members' own records, and the series may have further members that aren't given here. A pair of members is compared in the methods that have both. The methods disagree on it if two put it in opposite orders, each by more than any stated margin, and it's otherwise too close to tell if one is within that margin. Signs are counted likewise. A percentage is null where the mean size is within the margin. Agreement between methods doesn't show that they're right.", "quantities": [{"quantity": "C 1s binding energy from the clean face's vacuum level, in eV", "methods_and_checks": ["Plane-wave PAW DFT in VASP 6.6.1, as the difference of total energies with and without a core hole, corrected on a surface for the hole's periodic images. Each functional takes the same structure, which r²SCAN+rVV10 in our DFT code relaxed, mostly from a learned potential's proposal. Each element's binding energies are tied to one measured line, so the functionals' agreement on their size shows little, and it's their changes between members that test them. The runs have a frozen core, and on our test molecules r²SCAN's 2p shifts of Al, Si, P and S were on average 6 to 7% larger than all-electron PySCF's, by up to 0.6 eV, and some metals' were off by as large a share or more. A small shift whose initial- and final-state parts nearly cancel can be off by a larger one. A member with unlike atoms of an element gives the sort that its note names. Unless the quantity names an element, that atom can be of another element from one member to the next, as the one that binds comes first. Outside metals each face has its own zero, its vacuum level, so a change of binding energy between faces includes that of their potentials, and spectra wouldn't show it as it stands. Members can differ in their site and coverage, and their own records have the known errors."], "members": [{"member": "Ga", "note": "1s of C in CH3Ga, bonded to 3 H and Ga; its own record has a doubt; its sort is unchecked against measurements", "r²SCAN": 289.07, "HSE06": 289.11, "PBEsol": 289.13}, {"member": "In", "note": "1s of C in CH3In, bonded to 3 H and In; its sort is unchecked against measurements", "r²SCAN": 289.31, "HSE06": 289.38, "PBEsol": 289.38}], "agreement": {"margin": 0.1, "all methods": {"on_each_member's_sign": {"agree": 2, "disagree": 0}, "on_each_pair's_order": {"agree": 1, "disagree": 0}}, "HSE06 against r²SCAN": {"on_each_member's_sign": {"agree": 2, "disagree": 0}, "on_each_pair's_order": {"agree": 1, "disagree": 0}, "mean_difference": 0.055, "mean_absolute_difference_as_percent_of_the_mean_size": 0.0, "mean_absolute_difference_in_changes_between_members_as_percent_of_their_mean_size": 12.5}, "PBEsol against r²SCAN": {"on_each_member's_sign": {"agree": 2, "disagree": 0}, "on_each_pair's_order": {"agree": 1, "disagree": 0}, "mean_difference": 0.065, "mean_absolute_difference_as_percent_of_the_mean_size": 0.0, "mean_absolute_difference_in_changes_between_members_as_percent_of_their_mean_size": 4.2}}}, {"quantity": "shift from the substrate's own line, of a surface atom that the species has changed, in eV", "methods_and_checks": ["Plane-wave PAW DFT in VASP 6.6.1, as the difference of total energies with and without a core hole, corrected on a surface for the hole's periodic images. Each functional takes the same structure, which r²SCAN+rVV10 in our DFT code relaxed, mostly from a learned potential's proposal. Each element's binding energies are tied to one measured line, so the functionals' agreement on their size shows little, and it's their changes between members that test them. The runs have a frozen core, and on our test molecules r²SCAN's 2p shifts of Al, Si, P and S were on average 6 to 7% larger than all-electron PySCF's, by up to 0.6 eV, and some metals' were off by as large a share or more. A small shift whose initial- and final-state parts nearly cancel can be off by a larger one. A member with unlike atoms of an element gives the sort that its note names. Unless the quantity names an element, that atom can be of another element from one member to the next, as the one that binds comes first. Outside metals each face has its own zero, its vacuum level, so a change of binding energy between faces includes that of their potentials, and spectra wouldn't show it as it stands. Members can differ in their site and coverage, and their own records have the known errors."], "members": [{"member": "Ga", "note": "1s of surface O bonded to H and Sn, and to Ga of the species; its own record has a doubt; its sort is unchecked against measurements", "r²SCAN": 1.38, "HSE06": 1.36, "PBEsol": 1.33}, {"member": "In", "note": "1s of surface O bonded to H and Sn, and to In of the species; its sort is unchecked against measurements", "r²SCAN": 1.18, "HSE06": 1.16, "PBEsol": 1.12}], "agreement": {"margin": 0.1, "all methods": {"on_each_member's_sign": {"agree": 2, "disagree": 0}, "on_each_pair's_order": {"agree": 1, "disagree": 0}}, "HSE06 against r²SCAN": {"on_each_member's_sign": {"agree": 2, "disagree": 0}, "on_each_pair's_order": {"agree": 1, "disagree": 0}, "mean_difference": -0.02, "mean_absolute_difference_as_percent_of_the_mean_size": 1.6, "mean_absolute_difference_in_changes_between_members_as_percent_of_their_mean_size": 0.0}, "PBEsol against r²SCAN": {"on_each_member's_sign": {"agree": 2, "disagree": 0}, "on_each_pair's_order": {"agree": 1, "disagree": 0}, "mean_difference": -0.055, "mean_absolute_difference_as_percent_of_the_mean_size": 4.3, "mean_absolute_difference_in_changes_between_members_as_percent_of_their_mean_size": 5.0}}}]}